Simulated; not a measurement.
{"formula": "ZrCl2", "space_group": "R3m", "property": "the cohesive energy, and the share of it that comes from correlation", "method": {"name": "AFQMC on cohesion, starting from the crystal as relaxed in r²SCAN+rVV10", "program": "Our DFT code; VASP 6.6.1", "as_run": ["Our DFT code calculated the energy by auxiliary-field quantum Monte Carlo (AFQMC) for the structure that r²SCAN+rVV10 relaxed, in a supercell of 9 atoms at one k-point, with a basis made from PBEsol's orbitals. VASP carried it to the infinite crystal by the random-phase approximation (RPA) on Hartree–Fock orbitals."], "by_quantity": ["cohesive energy: AFQMC"], "in_general": "Auxiliary-field quantum Monte Carlo (AFQMC), without a constraint, in a supercell of up to 168 electrons, carried to the infinite crystal by Hartree–Fock and the random-phase approximation (RPA). It leaves out vibrations and spin–orbit coupling. Our DFT code does the random walk, with harder atomic datasets than a ground state's, at their own cutoff. VASP gives Hartree–Fock and the RPA. Our own scripts choose the supercells, extrapolate in the basis and the k-mesh, and add the parts.", "caveats": ["The error is judged from tests against measurements, the walk's noise and the supercell's shape."]}, "notes": ["Our DFT code calculated the energy by auxiliary-field quantum Monte Carlo (AFQMC) for the structure that r²SCAN+rVV10 relaxed, in a supercell of 9 atoms at one k-point, with a basis made from PBEsol's orbitals. VASP carried it to the infinite crystal by the random-phase approximation (RPA) on Hartree–Fock orbitals.", "All of these leave out spin–orbit coupling, which lowers a free atom of Zr. That would make a measured cohesive energy lower by up to 0.03 eV per atom, which the error doesn't include.", "The error is judged from tests against measurements, the walk's noise and the supercell's shape. Much of it cancels between two forms of one formula, whose corrections have differed by about 0.02 eV per atom in our runs. The walk had 176 orbitals, and was carried to a complete basis by walking with more for each electron in a cell of 3 atoms."], "caution": "Some of these results are doubtful; see the notes after them.", "structure": {"cell": {"a": 3.389, "c": 19.378}, "sites": [["Zr", "3a", 0, 0, 0], ["Cl", "3a", 0, 0, 0.245], ["Cl", "3a", 0, 0, 0.4217]], "relaxed_in": "r²SCAN+rVV10", "starting_structure": "a measured one from the Crystallography Open Database"}, "values": {"cohesive_energy_by_AFQMC_in_eV_per_atom": 4.91, "correction_by_AFQMC_to_the_cohesive_energy_in_eV_per_atom": 0, "share_of_the_cohesive_energy_that_comes_from_correlation_in_%": 40}, "notes_on_the_results": {"notes": ["Cohesive energy by AFQMC: 4.91 ± 0.12 eV per atom, from free atoms that are calculated in the same way, without zero-point motion.", "r²SCAN+rVV10 itself gives 4.91 eV per atom, so the correction by AFQMC is 0.00 ± 0.12.", "That correction is no more than its error, so it doesn't settle whether the two methods disagree.", "On the same structure, Hartree–Fock gives 2.94 eV per atom, and with the RPA's correlation on its orbitals it gives 4.49. The walk adds 0.42 to that, since the RPA overstates the free atoms' correlation more than the crystal's. So correlation gives 40 ± 1% of the cohesive energy.", "In the walk of a free atom of Zr, our DFT code warned that another state lies near, and the error allows 0.3 eV for each such atom."], "on_the_method": {"uncertainty_of_the_calculation": {"cohesive energy": "0.12 eV per atom"}}}, "run_times": {"this_calculation": ["Our DFT code, PBEsol ground state (3 atoms, 50 k-points): 1 s on 4 vCPUs (AMD EPYC).", "Our DFT code, free-projection AFQMC energy with its PBEsol orbitals (9 atoms, 1 k-point, 54 correlated electrons, 176 orbitals, statistical error of 1.1 meV per atom): 7.8 min on 32 vCPUs (Intel Xeon).", "Our DFT code, free-projection AFQMC energy with its PBEsol orbitals, 3 runs (3 atoms, 1 k-point, 18 correlated electrons): from 28 s (59 orbitals, statistical error of 1.3 meV per atom) to 6.3 min (207 orbitals, statistical error of 1.7 meV per atom) on 16 vCPUs, summing to 8.5 min."]}}